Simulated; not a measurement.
{"formula": "TiCo5Ga4", "space_group": "P4/mmm", "property": "Bader charges", "method": {"name": "r²SCAN, with Bader's analysis of the density", "program": "our DFT code", "known_error": "In our tests on over 100 crystals, our DFT code's and VASP's mean charges of an element differed by 0.01 e in the median, and by about 0.3 e at most, in perchlorates, where our DFT code's match a calculation with all the electrons."}, "notes": ["Sites are numbered by element in the order of the structure's list, and are given only where an element's atoms differ by 0.05 e or more.", "A Bader charge is not an oxidation state: in a salt it's usually smaller, and in an alloy it also counts how the atoms share the space.", "Our own script averages the atoms' charges, and gives any maximum of the density on a bond between two like atoms of a non-metal or metalloid to those atoms.", "Electrons between the atoms, as in an electride, count as an atom's unless the density has a maximum there.", "The remaining notes are on the crystal's structure and ground state.", "r²SCAN puts the magnetic metals Cr, Fe and Co too low in energy beside many of their compounds, so one that has been made can seem unstable, most of all where that element is among its competing phases.", "r²SCAN can give a metal moments that are too large, or that the real one lacks, and can choose the wrong order."], "values": {"mean_charges_e": {"Ti": 1.37, "Co": -0.49, "Ga": 0.27}, "charges_of_unlike_sites_e": {"Co1": -0.31, "Co2": -0.74, "Co3": -0.32, "Ga1": 0.22, "Ga2": 0.31}, "mean_basin_volumes_Å3": {"Ti": 9.0, "Co": 12.7, "Ga": 11.9}}, "structure": {"cell": {"a": 2.934, "c": 13.939}, "sites": [["Ti", "1a", 0, 0, 0], ["Co", "1d", 0.5, 0.5, 0.5], ["Co", "2h", 0.5, 0.5, 0.1009], ["Co", "2h", 0.5, 0.5, 0.3016], ["Ga", "2g", 0, 0, 0.2034], ["Ga", "2g", 0, 0, 0.4011]], "relaxed_in": "r²SCAN", "starting_structure": "a calculated one from the Alexandria database"}, "ground_state": {"method": "r²SCAN", "program": "our DFT code", "energy_above_hull_meV_per_atom": 61, "magnetic_order": "antiferromagnetic"}, "run_times": {"this_property": ["Our DFT code, r²SCAN single point with Bader charges (20 atoms, 392 k-points, spin-polarised): 60 s on 16 vCPUs (AMD EPYC)."]}}